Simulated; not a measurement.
{"formula": "Cs2Sr2SbP", "space_group": "P4mm", "property": "orbital make-up of the electronic states", "method": {"name": "r²SCAN+rVV10, with Löwdin's projections of the states", "program": "our DFT code", "known_error": "In our tests on 61 crystals, our DFT code and VASP agreed within 0.05 eV on a centre and 1 point on a share nine times in ten, but another choice of orbitals often changes a share by 10 to 60% of itself, and typically moves a centre by 0.1 eV, or by 0.3 for an early metal's d and 0.7 for a metal's p."}, "notes": ["Our DFT code projects the states on free atoms' orbitals, made orthogonal by Löwdin's method, and our own script averages over energy, so counts and shares are approximate.", "A shell's centre is the mean energy of the middle 80% of its filled states, over all its element's atoms, and its marks are the means around their 10% and 90% points. Its count includes its share of the bonds, so a formally empty shell has one too.", "Energies are from the valence-band top, and states are counted down to −17 eV. A shell may have gaps between its marks, so its centre is a mean and needn't be a level. Weight in a distant band can pull a mark far out, and the centre too.", "The shares of the highest filled and the lowest empty state are means over any states that are degenerate with them. Those within 0.3 eV can differ, since a flatter band nearby can outweigh that state.", "The empty d shell of Sr is projected on for the shares, and not for the counts.", "The empty d shell of Cs isn't projected on, so the other atoms' shares take in part of that weight.", "The d shell of Sr is wide enough to take in part of the neighbours' states, so its weight in the filled states can be too high.", "These states are calculated without spin–orbit coupling, which would split Cs 5p and Sb 5p.", "The remaining notes are on the crystal's structure and ground state.", "The gap in r²SCAN+rVV10 is typically 20 to 30% too narrow, by our tests."], "caution": "Some of these results are doubtful; see the notes after them.", "structure": {"cell": {"a": 5.487, "c": 8.48}, "sites": [["Cs", "1a", 0, 0, 0], ["Cs", "1b", 0.5, 0.5, 0.2481], ["Sr", "2c", 0.5, 0, 0.6466], ["Sb", "1a", 0, 0, 0.4327], ["P", "1b", 0.5, 0.5, 0.8105]], "relaxed_in": "r²SCAN+rVV10", "starting_structure": "a calculated one from the Open Quantum Materials Database"}, "values": {"filled_shells": {"Cs 5p": {"electrons_per_atom": 6.0, "centre_eV": -9.41, "lower_mark_eV": -9.7, "upper_mark_eV": -9.1}, "Sb 5s": {"electrons_per_atom": 1.8, "centre_eV": -7.35, "lower_mark_eV": -7.6, "upper_mark_eV": -7.3}, "Sb 5p": {"electrons_per_atom": 4.9, "centre_eV": -0.49, "lower_mark_eV": -1.2, "upper_mark_eV": -0.2}, "P 3p": {"electrons_per_atom": 4.9, "centre_eV": -0.56, "lower_mark_eV": -1.3, "upper_mark_eV": -0.2}}, "shares_within_0.3_eV_of_the_valence_band_top_percent": {"Sb 5p": 49, "P 3p": 31, "Sr 4d": 14, "the rest": 6}, "shares_within_0.3_eV_of_the_conduction_band_bottom_percent": {"Sr 4d": 20, "Sb 5s": 6, "P 3p": 2, "Sb 5p": 1, "the rest": 71}, "shares_of_the_highest_filled_state_percent": {"P 3p": 91, "Sr 4d": 3, "the rest": 7}, "shares_of_the_lowest_empty_state_percent": {"Sb 5s": 14, "P 3p": 2, "the rest": 83}}, "ground_state": {"method": "r²SCAN+rVV10", "program": "our DFT code", "energy_above_hull_meV_per_atom": 20, "magnetic_order": "none"}, "notes_on_the_results": {"notes": ["The highest energy at which Cs 5p holds most of the states is −9.07 eV, and the next band begins 0.85 eV above that.", "The rest of the states lies in shells that aren't named, such as most elements' outer s, or in no orbital, as between the atoms. At the conduction-band bottom it is so large that the named shells are a poor description. Most metals' empty p shells aren't projected on, so their neighbours' counts and shares take in part of that weight."]}, "run_times": {"this_property": ["Our DFT code, r²SCAN+rVV10 single point with density of states, 2 runs (6 atoms, 75 k-points, 700-point k-mesh for the density of states): 22 to 24 s each on 16 vCPUs (Intel Xeon).", "Of these, the runs added for the analysis of the shells (methods run: r²SCAN+rVV10) used 5.9 vCPU-minutes.", "Of these, the runs added for the analysis of the band edges (methods run: r²SCAN+rVV10) used 6.4 vCPU-minutes.", "A calculation may also rest on runs that weren't added for it."]}}